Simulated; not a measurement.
{"formula": "Pd8AlSb2", "space_group": "C2/m", "property": "relaxed structure and formation energy", "method": {"name": "r²SCAN", "program": "dft", "known_error": "On alloys and other crystals with few anions or none in our tests, it missed measured formation enthalpies by 0.05 eV per atom and volumes by 1.5% on average. Its competing phases and elements may have used any of our builds. Put on one zero, their energies agreed within 0.13 meV per atom in nine of ten, but about one magnetic run in fifty ended in another state."}, "notes": ["A learned potential took the relaxation's first steps, and DFT finished it. No distortion of lower symmetry was looked for, except any that an order of spins or orbitals brings, so the crystal may be unstable against one.", "The values with spin–orbit coupling rest on a further run, with no atom moved. All the others leave it out.", "The hull is built from a list of measured and predicted phases of these elements, in the same method. Most of those were relaxed by a learned potential and then loosely by DFT, which in a few left the potential's cell as it was.", "In our tests the cohesive energies of 22 transition metals missed by 0.4 eV per atom on average, and a compound carries its elements' errors in proportion.", "The states at the Fermi level are averaged over about 0.1 eV.", "A label such as Pd1 counts that element's sites, in the structure's order.", "The formation energy is relative to fcc Pd (ferromagnetic in r²SCAN, unlike the real metal; the moments lower that metal by about 10 meV per Pd atom), fcc Al and rhombohedral Sb.", "Our list of phases has no other structure of this formula, so none was compared."], "structure": {"cell": {"a": 14.222, "b": 4.252, "c": 6.45, "beta": 113.35}, "sites": [["Pd", "4i", 0.0892, 0, 0.4333], ["Pd", "4i", 0.1669, 0, 0.9365], ["Pd", "4i", 0.3185, 0, 0.7417], ["Pd", "4i", 0.4736, 0, 0.1948], ["Al", "2a", 0, 0, 0], ["Sb", "4i", 0.3223, 0, 0.3304]], "relaxed_in": "r²SCAN", "before_relaxation": {"source": "a calculated one from the Alexandria database", "space_group": "C2/m", "cell": {"a": 14.265, "b": 4.283, "c": 6.559, "beta": 113.61}, "sites": [["Pd", "4i", 0.0891, 0, 0.4327], ["Pd", "4i", 0.1678, 0, 0.9357], ["Pd", "4i", 0.3182, 0, 0.7402], ["Pd", "4i", 0.4726, 0, 0.192], ["Al", "2a", 0, 0, 0], ["Sb", "4i", 0.3219, 0, 0.3315]]}}, "values": {"formation_energy_eV_per_atom": -0.496, "energy_above_hull_meV_per_atom": 41, "cohesive_energy_eV_per_atom": 4.27, "band_gap_eV": 0.0, "states_at_fermi_level_per_eV_per_atom": 0.34, "unenhanced_sommerfeld_coefficient_mJ_per_K2_per_mol_of_atoms": 0.81, "density_g_per_cm3": 10.4, "volume_Å3_per_atom": 16.28, "magnetic_order": "none", "formation_energy_with_spin_orbit_eV_per_atom": -0.489, "band_gap_with_spin_orbit_eV": 0.0, "states_at_fermi_level_with_spin_orbit_per_eV_per_atom": 0.35, "dimensions_of_bonding": 3, "is_polar": false, "nearest_neighbours_Å": {"Pd–Al": 2.56, "Pd–Sb": 2.62}, "neighbours": {"Pd1": "1 Al at 2.57 Å, 2 Sb at 2.63 Å and 7 Pd at 2.75 to 3.07 Å", "Pd2": "1 Al at 2.56 Å, 3 Sb (1 at 2.62 and 2 at 2.78 Å) and 8 Pd at 2.81 to 3.04 Å", "Pd3": "3 Sb (1 at 2.68 and 2 at 2.83 Å) and 8 Pd at 2.82 to 3.07 Å", "Pd4": "2 Al at 2.57 Å, 1 Sb at 2.62 Å and 7 Pd at 2.75 to 2.89 Å", "Al": "8 Pd (2 at 2.56 and 6 at 2.57 Å)", "Sb": "9 Pd at 2.62 to 2.83 Å"}, "lowest_mixture_of_other_formulas": [{"formula": "Pd20Sb7", "space_group": "R-3", "share_of_atoms": 0.701, "formation_energy_eV_per_atom": -0.439, "structure_is_from": "the Materials Project"}, {"formula": "Pd5Al2", "space_group": "Pnma", "share_of_atoms": 0.182, "formation_energy_eV_per_atom": -0.731, "structure_is_by_analogy": true}, {"formula": "Pd2Al", "space_group": "Pnma", "share_of_atoms": 0.117, "formation_energy_eV_per_atom": -0.828, "structure_is_from": "the Materials Project"}], "energy_above_that_mixture_meV_per_atom": 41}, "notes_on_the_results": {"notes": ["No lower state came from starting with parallel spins."]}, "run_times": {"relaxation_and_ground_state": ["The learned potential PET-MAD, first guess at the structure, which DFT may not use (11 atoms): 7 s on 4 vCPUs (AMD EPYC).", "r²SCAN single point, 2 runs (11 atoms): 28 s (60 k-points, spin-polarised) and 28 s (192 k-points, light settings) on 4 vCPUs (Intel Xeon).", "r²SCAN single point, 3 runs (11 atoms): from 12 s (192 k-points, spin-polarised, light settings) to 26 s (512 k-points) on 16 vCPUs (Intel Xeon), summing to 51 s.", "r²SCAN relaxation, 2 runs (11 atoms): 11 s (243 k-points, 5 steps) and 16 s (512 k-points, 4 steps) on 16 vCPUs (AMD EPYC).", "r²SCAN single point with band energies (11 atoms, 243 k-points, bands at 368 k-points): 19 s on 16 vCPUs (Intel Xeon).", "r²SCAN single point with density of states (11 atoms, 135 k-points, 1,080-point k-mesh for the density of states): 14 s on 16 vCPUs (Intel Xeon).", "r²SCAN+SOC single point with density of states (11 atoms, 135 k-points, 1,080-point k-mesh for the density of states): 38 s on 16 vCPUs (AMD EPYC).", "Together these used 44 vCPU-minutes."]}}